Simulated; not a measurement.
{"formula": "HfRu", "space_group": "Pm-3m", "property": "relaxed structure and ground state", "method": {"name": "MS2", "program": "VASP 6.6.1", "in_general": "The crystal is relaxed with density functional theory in VASP, a plane-wave PAW code, using MS2, a meta-GGA functional, with spin. DFT starts from a learned potential's guess (PET-MAD or PET-OMat) where that lies near the starting structure, and from the starting structure too where the guess goes far. A few collinear magnetic orders are tried wherever a moment survives, and the relaxation keeps the starting symmetry unless such an order lowers it. All this is at 0 K, for perfectly ordered crystals, without zero-point energy, spin–orbit coupling, a Hubbard U or long-range dispersion forces. VASP gives the energies, forces and stresses, and our own optimiser moves the atoms and the cell, with the stress corrected for the finite cutoff. In our tests, runs on one structure settled in states up to 0.17 eV per atom apart, and volumes were up to 8% too small."}, "values": {"volume_Å3_per_atom": 16.52, "density_g_per_cm3": 14.05, "formation_energy_eV_per_atom": -0.843, "band_gap_eV": 0.0, "magnetic_order": "none"}, "structure": {"cell": {"a": 3.209}, "sites": [["Hf", "1a", 0, 0, 0], ["Ru", "1b", 0.5, 0.5, 0.5]], "relaxed_in": "MS2", "starting_structure": "a measured one from the Crystallography Open Database", "before_relaxation": {"space_group": "Pm-3m", "cell": {"a": 3.233}, "sites": [["Hf", "1a", 0, 0, 0], ["Ru", "1b", 0.5, 0.5, 0.5]]}}, "measured": ["Measured at an unlisted temperature: a = 3.233 Å (Moscow university chemistry bulletin 27, 96, 1972; COD 1538250). The relaxed volume is 2.2% smaller."], "notes_on_the_results": {"notes": ["Relaxed HfRu: space group Pm-3m, 2 atoms in the primitive cell, 16.52 Å³ per atom, 14.05 g/cm³", "Neighbours: Hf has 8 Ru at 2.78 Å and 6 Hf at 3.21 Å. Ru has 8 Hf at 2.78 Å and 6 Ru at 3.21 Å.", "Formation energy: −0.843 eV per atom, from hcp Hf (space group P6_3/mmc) and hcp Ru (space group P6_3/mmc).", "Magnetism: no moments. No lower state came from starting with parallel spins. The first, coarse run had moments, which died in the relaxation.", "Band gap (MS2): none, so it is a metal. Its electrons could fill whole bands, but these overlap the next by at least 1.96 eV. The density of states at the Fermi level, averaged over about 0.1 eV, is 0.19 per eV per atom."]}, "run_times": {"this_calculation": ["VASP, MS2 single point, 3 runs (2 atoms, light settings): from 17 s (1,372 k-points) to 30 s (1,372 k-points, spin-polarised) on 4 vCPUs, summing to 70 s.", "The learned potential PET-OMat, finite-difference Hessian to precondition DFT's relaxation, 3 runs (2 atoms): 8 to 10 s each on 4 vCPUs (AMD EPYC), summing to 27 s.", "VASP, MS2 relaxation, 3 runs (2 atoms, 3 steps): from 93 s to 2.0 min (both of those: 1,372 k-points, spin-polarised) on 4 vCPUs, summing to 5.6 min.", "VASP, MS2 single point with band energies (2 atoms, 1,372 k-points, bands at 140 k-points): 55 s on 4 vCPUs (AMD EPYC).", "Together these used 33 vCPU-minutes."]}}